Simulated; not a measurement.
{"formula": "C18H30CoN8O10", "space_group": "P-1", "property": "relaxed structure and formation energy", "method": {"name": "r²SCAN+rVV10", "program": "dft", "known_error": "On molecular and organic crystals with hydrogen in our tests, none with a Hubbard U, it put 14 formation energies 0.1 eV per atom below their measured enthalpies, and made volumes 5% too small, on average. Its competing phases and elements may have used any of our builds. Put on one zero, their energies agreed within 0.13 meV per atom in nine of ten, but about one magnetic run in fifty ended in another state."}, "notes": ["The hull is built from a list of measured and predicted phases of these elements, in the same method. Most of those were relaxed by a learned potential and then loosely by DFT, which in a few left the potential's cell as it was.", "In our tests the cohesive energies of 22 transition metals missed by 0.4 eV per atom on average, and a compound carries its elements' errors in proportion.", "The formation energy leaves out zero-point energy, which matters with so much hydrogen, and in our tests those of compounds rich in N–H bonds lay 0.06 to 0.19 eV per atom below their measured enthalpies.", "The cohesive energy is relative to free atoms, and not to free molecules.", "An organic compound can lie far above the hull and still keep, since its bonds change only over high barriers.", "The groups are judged by their atoms' distances, and leave out bonds to metals.", "A label such as C1 counts that element's sites, in the structure's order.", "The formation energy is relative to ferromagnetic fcc Co (lower in r²SCAN+rVV10 than its usual form), graphite, O₂ molecules, N₂ molecules and H₂ molecules.", "Our list of phases has no other structure of this formula, so none was compared.", "Without a U, the gap in r²SCAN+rVV10 of a compound with moments on an open d shell can be several times too narrow.", "r²SCAN+rVV10 can choose the wrong magnetic order, or give one to a crystal that really has none."], "caution": "Some of these results are doubtful; see the notes after them.", "structure": {"cell": {"a": 7.74, "b": 8.722, "c": 9.939, "alpha": 66.25, "beta": 70.4, "gamma": 81.76}, "sites": [["Co", "1a", 0, 0, 0], ["C", "2i", 0.0661, 0.3901, 0.169], ["C", "2i", 0.1042, 0.5347, 0.7881], ["C", "2i", 0.1092, 0.3614, 0.8286], ["C", "2i", 0.2021, 0.6607, 0.0494], ["C", "2i", 0.2045, 0.968, 0.3927], ["C", "2i", 0.2209, 0.4891, 0.0888], ["C", "2i", 0.2547, 0.3963, 0.4473], ["C", "2i", 0.2696, 0.6344, 0.7097], ["C", "2i", 0.4044, 0.9663, 0.3037], ["O", "2i", 0.1222, 0.2973, 0.5215], ["O", "2i", 0.1345, 0.0168, 0.7737], ["O", "2i", 0.252, 0.0296, 0.0195], ["O", "2i", 0.4515, 0.8782, 0.2213], ["O", "2i", 0.4851, 0.9485, 0.6868], ["N", "2i", 0.0389, 0.7347, 0.0897], ["N", "2i", 0.2371, 0.5614, 0.4054], ["N", "2i", 0.4276, 0.3305, 0.4073], ["N", "2i", 0.4267, 0.5669, 0.6682], ["H", "2i", 0.0749, 0.2565, 0.1952], ["H", "2i", 0.1245, 0.1206, 0.6866], ["H", "2i", 0.1084, 0.6109, 0.4335], ["H", "2i", 0.1218, 0.0017, 0.3149], ["H", "2i", 0.1623, 0.8419, 0.476], ["H", "2i", 0.1754, 0.054, 0.4523], ["H", "2i", 0.2389, 0.299, 0.7964], ["H", "2i", 0.2686, 0.9891, 0.7482], ["H", "2i", 0.2541, 0.7678, 0.6883], ["H", "2i", 0.3038, 0.9536, 0.1007], ["H", "2i", 0.3185, 0.7438, 0.9818], ["H", "2i", 0.3545, 0.4341, 0.0527], ["H", "2i", 0.3464, 0.6381, 0.3408], ["H", "2i", 0.359, 0.0678, 0.9239], ["H", "2i", 0.44, 0.21, 0.4106]], "relaxed_in": "r²SCAN+rVV10", "before_relaxation": {"source": "a measured one from the Crystallography Open Database", "space_group": "P-1", "cell": {"a": 7.869, "b": 8.866, "c": 10.264, "alpha": 65.79, "beta": 69.51, "gamma": 81.82}, "sites": [["Co", "1a", 0, 0, 0], ["C", "2i", 0.0579, 0.3926, 0.1713], ["C", "2i", 0.1097, 0.5332, 0.7899], ["C", "2i", 0.1142, 0.3621, 0.8337], ["C", "2i", 0.1946, 0.6598, 0.0503], ["C", "2i", 0.2087, 0.9737, 0.3928], ["C", "2i", 0.212, 0.4907, 0.0921], ["C", "2i", 0.2541, 0.3967, 0.4483], ["C", "2i", 0.2759, 0.6322, 0.7095], ["C", "2i", 0.4057, 0.9721, 0.3018], ["O", "2i", 0.1218, 0.2999, 0.5236], ["O", "2i", 0.1336, 0.0193, 0.7768], ["O", "2i", 0.251, 0.0244, 0.0166], ["O", "2i", 0.4468, 0.891, 0.218], ["O", "2i", 0.4829, 0.9508, 0.6861], ["N", "2i", 0.0331, 0.734, 0.0861], ["N", "2i", 0.2395, 0.5593, 0.4065], ["N", "2i", 0.4235, 0.3318, 0.407], ["N", "2i", 0.4295, 0.5647, 0.6709], ["H", "2i", 0.0666, 0.2763, 0.1986], ["H", "2i", 0.12, 0.1, 0.71], ["H", "2i", 0.131, 0.604, 0.431], ["H", "2i", 0.1348, 0.0084, 0.3258], ["H", "2i", 0.1718, 0.8625, 0.4694], ["H", "2i", 0.1911, 0.0512, 0.4423], ["H", "2i", 0.228, 0.3111, 0.805], ["H", "2i", 0.248, 0.996, 0.756], ["H", "2i", 0.2695, 0.7479, 0.6858], ["H", "2i", 0.289, 0.975, 0.084], ["H", "2i", 0.3007, 0.7265, 0.9942], ["H", "2i", 0.3282, 0.4422, 0.0668], ["H", "2i", 0.331, 0.62, 0.352], ["H", "2i", 0.349, 0.054, 0.94], ["H", "2i", 0.434, 0.235, 0.414]]}}, "values": {"formation_energy_eV_per_atom": -0.431, "energy_above_hull_meV_per_atom": 156, "cohesive_energy_eV_per_atom": 4.62, "band_gap_eV": 1.86, "gap_is_direct": true, "least_direct_gap_eV": 1.86, "density_g_per_cm3": 1.66, "volume_Å3_per_atom": 8.63, "magnetic_order": "ferromagnetic", "kind_of_order_is_decided_in_this_method": false, "net_moment_μB_per_formula_unit": 3.0, "covalent_groups_of_non_metals_per_formula_unit": {"C7H8N4O": 2, "C2H3O2": 2, "H2O": 4}, "dimensions_of_bonding": 0, "is_polar": false, "nearest_neighbours_Å": {"O–H": 0.98, "N–H": 1.01, "C–H": 1.08, "C–O": 1.26, "C–N": 1.28, "C–C": 1.39, "Co–O": 2.09}, "neighbours": {"Co": "4 O at 2.09 Å and 2 N at 2.14 Å [CoO₄N₂ octahedron]", "C1 and C6": "1 H at 1.08 Å and 2 C at 1.39 to 1.40 Å (C–C–C 119°)", "C2": "3 C (2 at 1.40 and 1 at 1.45 Å)", "C3, C4 and C8": "1 H at 1.08 to 1.09 Å, 1 N at 1.28 to 1.34 Å and 1 C at 1.39 to 1.45 Å (N–C–C 121 to 123°)", "C5": "3 H at 1.09 Å and 1 C at 1.50 Å", "C7": "1 O at 1.26 Å and 2 N at 1.33 and 1.37 Å", "C9": "2 O at 1.26 and 1.27 Å (124° apart) and 1 C at 1.50 Å", "O1, O4 and O5": "1 C at 1.26 to 1.27 Å", "O2 and O3": "2 H at 0.98 to 1.00 Å (104 to 105° apart) and 1 Co at 2.09 Å", "N1": "2 C at 1.33 and 1.34 Å (119° apart) and 1 Co at 2.14 Å", "N2": "2 H at 1.01 and 1.02 Å (120° apart) and 1 C at 1.33 Å", "N3": "1 H at 1.03 Å, 1 N at 1.35 Å and 1 C at 1.37 Å (N–N–C 120°)", "N4": "1 C at 1.28 Å and 1 N at 1.35 Å (C–N–N 117°)", "H1, H4, H5, H6, H7, H9, H11 and H12": "1 C at 1.08 to 1.09 Å", "H2, H8 and H14": "1 O at 0.98 to 1.00 Å, facing 1 O at 1.62 to 1.74 Å (O–H···O 173 to 175°)", "H3 and H15": "1 N at 1.02 to 1.03 Å, facing 1 O at 1.84 to 1.91 Å (N–H···O 152 to 178°)", "H10": "1 O at 0.98 Å, facing 1 O at 1.80 Å (O–H···O 159°)", "H13": "1 N at 1.01 Å, facing 1 O at 2.07 Å (N–H···O 150°)"}, "lowest_mixture_of_other_formulas": [{"formula": "NH4CH2O2N", "space_group": "Ibam", "share_of_atoms": 0.41, "formation_energy_eV_per_atom": -0.731, "structure_is_from": "the Materials Project"}, {"formula": "(NH4)2CO3·H2O", "space_group": "Pnma", "share_of_atoms": 0.254, "formation_energy_eV_per_atom": -0.855, "structure_is_from": "OQMD"}, {"formula": "C", "share_of_atoms": 0.216}, {"formula": "NH3·H2O", "space_group": "Pbca", "share_of_atoms": 0.104, "formation_energy_eV_per_atom": -0.675}, {"formula": "Co", "share_of_atoms": 0.015}], "energy_above_that_mixture_meV_per_atom": 156}, "measured": ["Measured at 193 K: a = 7.869 Å, b = 8.866 Å, c = 10.264 Å, α = 65.79°, β = 69.51° and γ = 81.82° (Acta Crystallographica E, 2004; COD 2203760). The relaxed volume is 5.4% smaller. In the measured cell, the relaxed fractional coordinates put every atom but H within 0.11 Å of its measured place, and every H within 0.25 Å. A measured place of H is often rough, above all where it was found with X-rays, which hardly see H and put it too near the atom that it is bonded to."], "notes_on_the_results": {"notes": ["DFT reaches this structure both by itself and after a learned potential has taken the relaxation's first steps. No distortion of lower symmetry was looked for, except any that an order of spins or orbitals brings, so the crystal may be unstable against one.", "Its volume ends 5% smaller than in the measured structure from which it began. The calculation leaves out thermal and zero-point expansion.", "The strongest bonds, judged by their lengths, form separate CoC₁₄O₆N₈H₂₄ and C₂H₃O₂ groups, and the shortest contact between those is O–H at 1.62 Å. Between atoms other than H it is O–O at 2.62 Å.", "The magnetic order is undecided, since the lowest states are too close to rank with confidence. The spins lie 7.7 Å or more apart and hardly couple, so they would be paramagnetic at all but the lowest temperatures.", "The band gap is direct, at the zone-boundary point k = (0, 0, 0.5). Both edges of the gap belong to the minority spin. The valence bands are as high at the zone-boundary point k = (0.5, 0.5, 0.5), to within 0.01 eV. Here k is in the reciprocal axes of the conventional cell."]}, "run_times": {"relaxation_and_ground_state": ["The learned potential PET-OMat, first guess at the structure, which DFT may not use (67 atoms): 36 s on 4 vCPUs (AMD EPYC).", "r²SCAN+rVV10 single point, 19 runs: from 8 s (67 atoms, 18 k-points, light settings) to 66 s (67 atoms, 72 k-points, spin-polarised) on 16 vCPUs, summing to 6.8 min.", "r²SCAN+rVV10 relaxation, 8 runs (spin-polarised): from 23 s (67 atoms, 18 k-points, 2 steps) to 99 s (67 atoms, 18 k-points, 14 steps) on 16 vCPUs (AMD EPYC), summing to 8.2 min.", "r²SCAN+rVV10 single point with band energies, 2 runs (67 atoms, 72 k-points, spin-polarised): 52 s (bands at 14 k-points) and 80 s (bands at 53 k-points) on 16 vCPUs (AMD EPYC).", "Together these used 4.6 vCPU-hours."]}}